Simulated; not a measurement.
{"formula": "In2Cr2TiS6", "space_group": "C2/m", "property": "phonon spectrum", "method": {"name": "harmonic phonons by finite displacements in r²SCAN", "program": "Our DFT code for the forces and phonopy 4.13 for the dynamical matrices, with our own scripts for the force constants, their interpolation and the sums", "known_error": "In our tests of r²SCAN, 11 of 136 crystals with a measured structure had an imaginary mode, and in 7 crystals whose lowest mode was at 20i to 73i cm⁻¹, VASP's lay within 9 cm⁻¹ of it. Those tests had phonopy's usual interpolation, and not this one, which hasn't been tested against measurement. It's least sure for the softest sound waves, which it can make too stiff or too soft, above all in layers, chains or molecules."}, "notes": ["The force constants are from frozen waves at 8 distinct wavevectors, on a superlattice that is at least 12 Å across.", "Its magnetic state has less symmetry than its space group, as has any distortion that comes with it, which can split modes, and where it makes two kinds of one named point, the softer is listed.", "The zone's boundary is listed only where a wave doubles the cell.", "A negative frequency is an imaginary one.", "Wavevectors q are in the reciprocal axes of the conventional cell. After ≡ comes the shortest equivalent one.", "The remaining notes are on the crystal's structure and ground state.", "r²SCAN can choose the wrong magnetic order, or give one to a crystal that really has none."], "caution": "Some of these results are doubtful; see the notes after them.", "structure": {"cell": {"a": 6.035, "b": 10.507, "c": 7.619, "beta": 105.29}, "sites": [["In", "4g", 0, 0.1633, 0], ["Cr", "4h", 0, 0.3316, 0.5], ["Ti", "2c", 0, 0, 0.5], ["S", "4i", 0.2766, 0, 0.3168], ["S", "8j", 0.2289, 0.1674, 0.6846]], "relaxed_in": "r²SCAN", "starting_structure": "a calculated one from the Alexandria database"}, "values": {"has_imaginary_modes": true, "most_imaginary_frequency_cm-1": -25, "most_imaginary_at": "q = (0, 0, 1/2)", "highest_frequency_cm-1": 367, "optical_frequencies_at_gamma_cm-1": [-25, 36, 38, 58, 60, 64, 144, 147, 151, 157, 182, 200, 227, 234, 236, 237, 241, 251, 254, 268, 271, 277, 280, 285, 290, 292, 296, 298, 319, 350], "frequencies_at_zone_boundary_cm-1": {"q = (0, 0, 1/2)": [-25, 32, 34, 36, 38, 55, 59, 73, 92, 147, 149, 153, 156, 184, 200, 221, 232, 234, 238, 243, 257, 265, 268, 269, 276, 280, 289, 289, 290, 295, 295, 321, 367], "q = (1/2, 1/2, 1/2)": [-11, 22, 39, 43, 52, 52, 92, 97, 101, 121, 130, 139, 143, 169, 169, 227, 237, 240, 241, 254, 255, 259, 263, 278, 282, 283, 287, 298, 305, 311, 312, 324, 326], "q = (1, 0, 0) ≡ (0, 1, 0)": [-2, 22, 38, 39, 51, 66, 83, 87, 106, 123, 129, 141, 145, 165, 184, 231, 236, 242, 244, 247, 253, 256, 265, 275, 277, 282, 285, 301, 301, 306, 310, 330, 330], "q = (1, 0, 1/2) ≡ (0, 1, 1/2)": [12, 22, 32, 43, 46, 66, 84, 91, 104, 124, 128, 140, 149, 163, 182, 222, 224, 232, 238, 251, 256, 262, 266, 278, 282, 282, 289, 305, 309, 312, 313, 323, 326], "q = (1/2, 1/2, 0)": [22, 25, 26, 44, 52, 62, 88, 92, 105, 125, 132, 139, 145, 166, 170, 222, 233, 234, 238, 251, 257, 261, 266, 272, 284, 285, 291, 304, 305, 313, 313, 322, 330]}, "dispersion_cm-1": {"(ζ, 0, 0)": {"ζ = 0": [-25, 0, 0, 0, 36, 38, 58, 60, 64, 144, 147, 151, 157, 182, 200, 227, 234, 237, 237, 241, 251, 254, 268, 271, 277, 280, 285, 290, 292, 296, 298, 319, 350], "ζ = 1/2*": [-12, 24, 37, 45, 56, 58, 92, 103, 117, 119, 126, 133, 147, 161, 179, 226, 227, 229, 245, 250, 264, 266, 269, 273, 277, 280, 286, 291, 300, 312, 322, 325, 333], "ζ = 1": [-2, 22, 38, 39, 51, 66, 83, 87, 106, 123, 129, 141, 145, 165, 184, 231, 236, 242, 244, 247, 253, 256, 265, 275, 277, 282, 285, 301, 301, 306, 310, 330, 330]}, "(0, ζ, 0)": {"ζ = 0": [-25, 0, 0, 0, 36, 38, 58, 60, 64, 144, 147, 151, 157, 182, 200, 227, 234, 237, 237, 241, 251, 254, 268, 271, 277, 280, 285, 290, 292, 296, 298, 319, 350], "ζ = 1/2*": [-21, 25, 28, 40, 57, 58, 61, 71, 96, 129, 138, 147, 152, 171, 186, 229, 233, 238, 242, 247, 256, 260, 270, 279, 280, 283, 288, 290, 294, 297, 301, 324, 335], "ζ = 1": [-2, 22, 38, 39, 51, 66, 83, 87, 106, 123, 129, 141, 145, 165, 184, 231, 236, 242, 244, 247, 253, 256, 265, 275, 277, 282, 285, 301, 301, 306, 310, 330, 330]}, "(0, 0, ζ)": {"ζ = 0": [-25, 0, 0, 0, 36, 38, 58, 60, 64, 144, 147, 151, 157, 182, 200, 227, 234, 237, 237, 241, 251, 254, 268, 271, 277, 280, 285, 290, 292, 296, 298, 319, 350], "ζ = 1/4*": [-25, 21, 22, 38, 39, 49, 58, 62, 80, 147, 147, 152, 157, 183, 200, 228, 232, 233, 237, 242, 255, 257, 268, 270, 277, 280, 288, 290, 292, 294, 296, 320, 359], "ζ = 11/24*": [-25, 32, 33, 37, 38, 55, 59, 72, 91, 147, 149, 153, 156, 184, 200, 221, 232, 234, 238, 242, 257, 264, 268, 269, 276, 280, 289, 289, 290, 295, 295, 321, 367], "ζ = 1/2": [-25, 32, 34, 36, 38, 55, 59, 73, 92, 147, 149, 153, 156, 184, 200, 221, 232, 234, 238, 243, 257, 265, 268, 269, 276, 280, 289, 289, 290, 295, 295, 321, 367]}}, "density_of_states": {"bin_width_cm-1": 20, "percent_of_modes": [1, 7, 7, 4, 4, 3, 6, 6, 4, 2, 0, 9, 9, 11, 13, 6, 6, 1, 0], "percent_imaginary": 1.9}, "mean_frequency_cm-1": null, "zero_point_energy_meV_per_atom": null, "vibrational_entropy_J_per_K_mol_atoms": null, "isochoric_heat_capacity_J_per_K_mol_atoms": null}, "ground_state": {"method": "r²SCAN", "program": "our DFT code", "energy_above_hull_meV_per_atom": 58, "magnetic_order": "antiferromagnetic", "kind_of_order_is_decided_in_this_method": false}, "notes_on_the_results": {"notes": ["For the interpolation, each force constant is shared among its pair's periodic images, with weights that fall as the seventh power of their distance, and the shares are then adjusted to meet Born and Huang's conditions of rotational invariance and zero stress. That leaves the modes at the superlattice's own wavevectors as they were calculated.", "No Born charges could be had, so the LO–TO splitting is left out near Γ, and the top of each band of modes may be too low. So may the highest frequency, and any gap between the bands may be too wide or not be real.", "There are imaginary modes at 5 of the 8 wavevectors that were calculated. The lowest calculated mode is 25i cm⁻¹ at q = (0, 0, 1/2). It has 100% of its kinetic energy on In, and moves the atoms mostly along c. In moves furthest. So the crystal would probably distort at 0 K, unless zero-point motion prevents it. Heat can make such a structure stable, which harmonic phonons can't show.", "The sums over the modes don't count as values, since they need every mode to be real. With every imaginary mode, which is 1.9% of all, taken as a real one of the same size, the sums over the zone give a mean frequency of 193 cm⁻¹, a zero-point energy of 35.8 meV per atom, and at 298 K an entropy of 33.9 and a heat capacity of 22.8 J/(K·mol of atoms). The lowest gap in the spectrum runs from 200 to 220 cm⁻¹.", "The forces are those of its calculated antiferromagnetic order at 0 K.", "The dispersion's lines are in the reciprocal axes of the conventional cell, and run from Γ up to the wave that doubles the primitive cell. A point with * is interpolated, which is least sure for the lowest branches, and can make a real mode imaginary, or an imaginary one real. The moments make some equivalent directions unlike. Each line is only one of those, and its indices don't say which. Without the LO–TO splitting, its longitudinal modes may be too low at ζ = 0, and any interpolated point is less sure.", "The remaining notes are on the crystal's structure and ground state.", "In its magnetic order, a distortion strains the crystal by up to 0.2% and shifts atoms by up to 0.01 Å, which is averaged out in the structure that is given.", "Without a U, the gap in r²SCAN of a compound with moments on an open d shell can be several times too narrow."]}, "run_times": {"this_property": ["Our DFT code, r²SCAN single point, 163 runs (spin-polarised): from 47 s (22 atoms, 128 k-points) to 3.4 min (44 atoms, 64 k-points) on 16 vCPUs (AMD EPYC), summing to 6.2 h.", "Our DFT code, PBEsol+U single point, 7 runs (22 atoms, spin-polarised): from 12 s (12 k-points, light settings) to 29 s (24 k-points) on 4 vCPUs (AMD EPYC), summing to 1.9 min.", "Our DFT code, PBEsol+U single point (22 atoms, 96 k-points, spin-polarised): 26 s on 16 vCPUs (AMD EPYC).", "Our DFT code, PBEsol+U relaxation, 2 runs (22 atoms, spin-polarised): 41 s (60 k-points, 7 steps) and 69 s (192 k-points, 2 steps) on 16 vCPUs (AMD EPYC).", "Our DFT code, PBEsol+U search for the lowest filling of the orbitals (22 atoms, 8 k-points, spin-polarised, light settings): 36 s on 4 vCPUs (AMD EPYC).", "Our DFT code, PBEsol+U single point with band energies, 2 runs (22 atoms, 192 k-points, spin-polarised): 60 s (bands at 22 k-points) and 1.7 min (bands at 299 k-points) on 16 vCPUs (AMD EPYC).", "phonopy, phonon spectrum and thermal properties from given force constants (11 atoms): 2 s on 4 vCPUs (Intel Xeon).", "phonopy, phonon spectrum and thermal properties from given force constants (11 atoms): 4 s on 1 vCPU (Intel Xeon).", "phonopy, phonon density of states from given force constants (11 atoms): 1 s on 1 vCPU (Intel Xeon).", "phonopy, phonon dispersion from given force constants (11 atoms): 1 s on 1 vCPU (Intel Xeon).", "Together these used 100 vCPU-hours."]}}